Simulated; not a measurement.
{"formula": "PtAu2Sn6", "space_group": "P-31m", "property": "electric field gradients and quadrupole couplings", "method": {"name": "r²SCAN", "program": "dft", "known_error": "These runs use's own PAW data, which differ from the ground state's."}, "notes": ["The gradients are for atoms at rest. Vzz is the tensor's principal value of largest size. A coupling is the size of eQVzz/h, for the isotope's tabulated quadrupole moment Q (Stone, IAEA, INDC(NDS)-0833, 2021).", "Spin–orbit coupling is left out, which can move the gradients at and beside Pt, Au and Sn. In our tests it moved some heavy elements' by next to nothing, and Bi's in Bi₂Se₃ by over half.", "We haven't compared a gradient at Pt with measurement, so the known error doesn't cover it.", "The remaining notes are on the crystal's structure and ground state.", "r²SCAN puts grey tin, the reference for Sn, about 0.1 eV per atom too far below white tin, the metal (against the real difference in Mehl et al., arXiv:2010.07168). So a metal's formation energy can be about 0.1 eV too high for each Sn atom, as our fit to measured intermetallics also finds, with a wide scatter. That changes its energy above the hull only where elemental Sn is a competing phase."], "caution": "Some of these results are doubtful; see the notes after them.", "structure": {"cell": {"a": 6.92, "c": 5.477}, "sites": [["Pt", "1a", 0, 0, 0], ["Au", "2d", "1/3", "2/3", 0.5], ["Sn", "6k", 0.3526, 0, 0.2082]], "relaxed_in": "r²SCAN", "starting_structure": "a calculated one from the Alexandria database"}, "values": {"sites": {"Pt": {"Vzz_1e21_V_per_m2": 6.17, "asymmetry": 0.0}, "Au": {"Vzz_1e21_V_per_m2": -3.9, "asymmetry": 0.0, "Vzz_axis": "along c", "isotope": "197Au", "quadrupole_coupling_size_MHz": 51.6, "highest_NQR_line_MHz": 25.8}, "Sn": {"Vzz_1e21_V_per_m2": -11.6, "asymmetry": 0.44}}}, "ground_state": {"method": "r²SCAN", "program": "dft", "energy_above_hull_meV_per_atom": 56, "magnetic_order": "none"}, "notes_on_the_results": {"notes": ["At Au, a coarser mesh of k-points changes the gradient by 7%.", "By Löwdin's projections in the DFT code, Au's d orbitals hold 9.56 electrons, and dxy + dx²−y² − (dxz + dyz)/2 − dz² is +0.01, with z along the axis of Vzz. These counts move charge from anions to cations, so they compare only between sites with like neighbours, and to about 0.03 electron. A positive imbalance makes Vzz more positive, but uneven p orbitals, which aren't counted, often outweigh it.", "The gradient at Pt is what is left of large parts that cancel.", "The gradient at Au is less sure than the known error says. Those of linear gold(I) were 11 to 38% too small, and those of square-planar gold(III) up to 1.9 mm/s off, most of all where the measured one is near zero.", "At Pt and Sn, a coarser mesh of k-points may change the gradient by up to a quarter, or by 0.04 × 10²¹ V/m² where it is small."]}, "run_times": {"this_property": ["r²SCAN single point with electric field gradients (9 atoms, 2,160 k-points): 92 s on 4 vCPUs (Intel Xeon).", "r²SCAN single point with electric field gradients on a coarser k-mesh as a check (9 atoms, 972 k-points): 92 s on 4 vCPUs (Intel Xeon).", "r²SCAN single point (9 atoms, 576 k-points): 36 s on 4 vCPUs (AMD EPYC).", "Together these used 15 vCPU-minutes."]}}